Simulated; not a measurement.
{"formula": "SrMg6Sn6", "space_group": "Immm", "property": "plasma frequency and Fermi velocity", "method": {"name": "r²SCAN", "program": "The DFT code and BoltzTraP2 26.3.1", "known_error": "In our tests on 28 metals, its plasma frequencies missed the measured ones by 13% in the median and were mostly too high, most of all in the magnets Fe and FeSn, at 1.7 and 2.6 times the measured."}, "notes": ["BoltzTraP2 interpolated the bands from 832 irreducible k-points. The sums over the Fermi surface are at 300 K, without spin–orbit coupling. The plasma frequency is Drude's, unscreened. All electrons are taken to have one mean free path λ, which isn't calculated. Correlations that make electrons heavier are left out.", "The remaining notes are on the crystal's structure and ground state.", "r²SCAN puts grey tin, the reference for Sn, about 0.1 eV per atom too far below white tin, the metal (against the real difference in Mehl et al., arXiv:2010.07168). So a metal's formation energy can be about 0.1 eV too high for each Sn atom, as our fit to measured intermetallics also finds, with a wide scatter. That changes its energy above the hull only where elemental Sn is a competing phase."], "values": {"plasma_frequency_eV": 3.85, "rms_fermi_velocity_1e5_m_per_s": 5.67, "resistivity_times_mean_free_path_1e-16_ohm_m2": 20.5, "lowest_plasma_frequency_eV": 3.1, "highest_plasma_frequency_eV": 4.65, "resistivity_times_mean_free_path_along_best_axis_1e-16_ohm_m2": 14.6, "resistivity_times_mean_free_path_along_worst_axis_1e-16_ohm_m2": 29.1}, "structure": {"cell": {"a": 6.284, "b": 9.479, "c": 11}, "sites": [["Sr", "2a", 0, 0, 0], ["Mg", "4h", 0, 0.2217, 0.5], ["Mg", "8k", 0.25, 0.25, 0.25], ["Sn", "4g", 0, 0.3482, 0], ["Sn", "4i", 0, 0, 0.3101], ["Sn", "4j", 0.5, 0, 0.1473]], "relaxed_in": "r²SCAN", "starting_structure": "a calculated one from the Alexandria database"}, "ground_state": {"method": "r²SCAN", "program": "dft", "energy_above_hull_meV_per_atom": 119, "magnetic_order": "none"}, "notes_on_the_results": {"notes": ["The plasma frequency is 4.65 eV along a, 3.63 along c and 3.10 along b, with a root mean square of 3.85. On their own k-mesh, these sums have 0.44 states per eV and atom at the Fermi level.", "The resistivity times λ is 14.6 × 10⁻¹⁶ Ω m² along a, 22.8 along c and 29.1 along b, with a harmonic mean of 20.5."]}, "run_times": {"this_property": ["r²SCAN single point with band energies, 7 runs (13 atoms, 160 k-points): from 14 s (bands at 51 k-points) to 1.9 min (bands at 832 k-points) on 16 vCPUs, summing to 5.0 min.", "BoltzTraP2, band interpolation and Boltzmann transport, 4 runs (13 atoms): from 3 s (8 bands, 51 irreducible k-points) to 7 s (7 bands, 832 irreducible k-points) on 4 vCPUs (Intel Xeon), summing to 19 s.", "Together these used 81 vCPU-minutes."]}}